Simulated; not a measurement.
{"formula": "La2ZnPtO6", "space_group": "P2_1/c", "property": "quasiparticle band gap", "method": {"name": "G₀W₀ from r²SCAN, without phonons or spin–orbit coupling, but for the values that name the coupling", "program": "dft", "known_error": "In our tests on nine compounds of Fe, Co, Ni, Ru or Pt without moments, whose gaps are under 3 eV, G₀W₀ from r²SCAN missed the measured gap by 0.25 eV on average, and was usually too wide."}, "notes": ["For the gap with spin–orbit coupling, each band edge is moved as the coupling moves it in r²SCAN.", "Excitons absorb light below this gap: by some tens of meV in a covalent semiconductor, by up to several tenths of an eV in an oxide, and by 1 to 4 eV where molecular ions or separate groups, such as NO₂⁻ or VO₄³⁻, hold them.", "The DFT code gives the quasiparticle levels, and our own scripts extrapolate them in plane waves and k-points and interpolate them onto a denser mesh of k-points.", "Coordinates of k are in the reciprocal axes of the conventional cell."], "caution": "Some of these results are doubtful; see the notes after them.", "structure": {"cell": {"a": 5.591, "b": 5.7, "c": 9.703, "beta": 125.19}, "sites": [["La", "4e", 0.2607, 0.0494, 0.7495], ["Zn", "2a", 0, 0, 0], ["Pt", "2d", 0.5, 0, 0.5], ["O", "4e", 0.1648, 0.0213, 0.2525], ["O", "4e", 0.2553, 0.7037, 0.0464], ["O", "4e", 0.3462, 0.2106, 0.0475]], "relaxed_in": "r²SCAN", "starting_structure": "a calculated one from the Open Quantum Materials Database"}, "values": {"band_gap_eV": 3.41, "gap_type": "direct, or nearly so", "valence_top_at": "zone-boundary point k = (0.5, 0.5, −0.5)", "conduction_bottom_at": "zone-boundary point k = (0.5, 0.5, −0.5)", "least_direct_gap_eV": 3.41, "numerical_error_eV": 0.06, "quasiparticle_weight_at_valence_top": 0.76, "quasiparticle_weight_at_conduction_bottom": 0.78, "gap_between_the_same_states_in_r²SCAN_eV": 2.11, "gap_between_the_same_states_with_bare_exchange_eV": 11.2, "band_gap_with_spin_orbit_eV": 3.3, "least_direct_gap_with_spin_orbit_eV": 3.3}, "ground_state": {"method": "r²SCAN", "program": "dft", "energy_above_hull_meV_per_atom": 0, "band_gap_eV": 2.1, "band_gap_with_spin_orbit_eV": 2.0, "magnetic_order": "none"}, "notes_on_the_results": {"notes": ["Other k-points, in another valley or along a flat band, lie so near an edge in energy that whether the gap is direct is too close to tell. Taken at face value, the conduction band is 0.02 eV higher at Γ than at the zone-boundary point k = (0.5, 0.5, −0.5).", "In r²SCAN the conduction-band bottom is at Γ, where G₀W₀'s band is too near its own bottom to tell which is lower.", "On 32 k-points, with the screening and the empty bands cut off at 100 eV, G₀W₀'s gap is an unconverged 3.31 eV. Extrapolating the mesh, from 8 and 32 points, changes that by 0.00 eV. Extrapolating the basis, by runs with harder PAW files and cutoffs of up to 260 eV on a coarser mesh, and by a remainder that is fitted to higher cutoffs in small cells, changes it by +0.10 eV. The numerical error is about ±0.06 eV, mostly from the basis."]}, "run_times": {"this_property": ["G₀W₀@r²SCAN quasiparticle energies with their ground state, 4 runs (20 atoms): from 15 s (2 k-points, 662 bands, 100 eV screening cutoff) to 45 s (2 k-points, 1,312 bands, 165 eV screening cutoff) on 4 vCPUs (AMD EPYC), summing to 2.1 min.", "G₀W₀@r²SCAN quasiparticle energies with their ground state, 2 runs (20 atoms): 47 s (2 k-points, 2,502 bands, 260 eV screening cutoff) and 84 s (32 k-points, 662 bands, 100 eV screening cutoff) on 16 vCPUs (AMD EPYC).", "r²SCAN single point with band energies (20 atoms, 36 k-points, bands at 8 k-points): 14 s on 4 vCPUs (AMD EPYC).", "r²SCAN+SOC single point with band energies (20 atoms, 36 k-points, with a search for the band edges over many further k-points): 21 s on 16 vCPUs (AMD EPYC).", "Together these used 50 vCPU-minutes."]}}